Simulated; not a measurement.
{"defect": "interstitial H", "place": "0.0 Å into the Si from interface 1, the (001) interface of Ge under Si", "stack": "Ge on Si(001)", "series": ["interstitial H in a stack of Ge on Si(001), by its depth at interface 1, the (001) interface of Ge under Si"], "model": "The clean cell has 240 atoms and is 12.2 × 12.2 Å in the plane. It repeats 17 Å of Ge and 16 Å of Si, with no vacuum. The cell is a coherent (001) superlattice of 17 Å of Ge and 16 Å of Si, with Si's r²SCAN lattice constant in the plane (a = 5.444 Å). The Ge is compressed by 4.1%. It was built from the ideal lattices, and r²SCAN relaxed its atoms and its period.", "method": "Plane-wave PAW DFT in our DFT code, with waves that fade out about a cutoff of 510 eV and end at 561, the one k-point (¼, ¼, ¼) and 0.01 eV of Gaussian smearing. The meta-GGA r²SCAN and the screened hybrid HSE06 each relaxed all the atoms, at a fixed lattice. The learned potential PET-MAD, which knows no charge, relaxed 68 starts near this site and proposed 32 forms. Rough neutral single points, and then the relaxed states' orbitals, suggested which charges could be stable with the Fermi level between about -1.0 and 1.1 eV on HSE06's scale below. No charge past ±4 was tried, nor past ±2 in a cell that differs from the clean one only by an O atom or an added H. r²SCAN relaxed the likeliest forms, and some that were built by rule, with the charge +1, 0 or −1. In each charge that it held, it also relaxed any new form among the lowest two that another learned potential found from those forms and 32 or more distortions. That search had two rounds, whose starts and forms are counted together, repeats included. The second had more and other distortions, and handed up to twice as many forms to r²SCAN. HSE06 relaxed the lowest of them and further starts, with the charge +1, 0 or −1. Each charge's lowest state was then solved again, in every functional, with a free spin and a search for lower electronic states. A charge counts only if it stays at the defect. Its periodic images are removed by this study's own solution of Komsa and Pasquarello's model, with a Gaussian charge and a fitted dipole between layers of calculated permittivity, lined up at the far atoms. As a check, HSE06 relaxed each state again in a cell of twice the area, without that search. A layer's band edges are calculated apart, in the same functional on a k-mesh, and lined up by the potential at its inner atoms. They are the bulk material's, and lack a thin layer's confinement, though a monolayer's are those of the lone sheet. A crystal's have r²SCAN's shift from spin–orbit coupling, which nothing else has, and a glass's lie in the tails of its bands. No energy has vibrations or temperature.", "known_errors": "Against 10 measured levels of dangling bonds at Si and SiC under SiO₂, HSE06 was 0.58 eV off on average (28% of the gap). That failed our check, as it did no better between like cases than predicting no change. On Si its +1/0 levels were on average 0.31 eV too low (28%), and its 0/−1 levels 0.13 eV too high (12%). On SiC those of a C adatom over a second-layer C, which may not be the measured centre, were 2.01 eV too high (62%). Against 46 measured levels of main-group defects in bulk crystals, placed in the middle of such stacks' channels, HSE06 gave a value for 43, and was 0.13 eV off on average (7% of the gap). That missed our marks, but beat predicting no change between like cases. Against 24 measured levels of transition metals placed likewise, HSE06 was 0.18 eV off on average (13% of the gap). That passed our check. Against 7 measured valence offsets of heterojunctions, HSE06 was 0.12 eV off on average (23% of their size). That missed our marks, but beat predicting no change between like cases. HSE06's isotropic hyperfine couplings were a median of 22% from 9 measured ones. That missed our marks, but beat predicting no change between like cases. This stack's HSE06 barrier for holes from Ge into Si, as a mean over its interfaces, is 0.19 eV (24%) over the median of 2 laboratories' measurements. A 4×4 k-mesh moved r²SCAN's formation energies of seven defects by up to 0.03 eV (about 1%) in a stack on Si that is 12 Å wide, and a Si vacancy's by 0.18 eV (about 5%) in one of 11 Å. The search for forms had one round unless the method says two, and it can miss a lower one, above all in a glass. After one round, a harder search put some charge over 0.1 eV lower in r²SCAN in 18 of 70 random defects, by 0.55 eV on average (19% of those formation energies) and up to 1.3. After two, a third round did so in 8 of 50 others, by 0.47 eV on average (23% of those formation energies) and up to 1.0. A state with fewer than two unpaired electrons had our DFT code's light search for lower electronic states, and its standard one lowered none of 180 such states. In 139 defects, VASP's r²SCAN levels on the same structures differed by 0.02 eV on average (0.8% of the first layer's HSE06 gap).", "notes": ["In charge 0 the atoms ended in different forms in HSE06 and r²SCAN, so part of their difference is one of structure.", "In HSE06 the conduction band of Si reaches into the gap of Ge, to 0.16 eV, so a level or a Fermi level over that lies in that band.", "At a level outside the gap of Ge, one of the two charges would in time give its carrier to those bands. It stays at the defect here, since this thin cell's gap is wider or its own atoms hold it."], "conventions": "Edges, levels and orbitals count from each functional's own valence edge of Ge, where that layer comes nearest to the defect. A formation energy has the Fermi level there, and exchanges atoms with H₂ molecules. Atoms keep their numbers in the clean stack. The near atoms' places count from the defect's centre, with z across the layers. Each is at its periodic image nearest that, so a bond may cross the cell's edge. An IAO charge is an atom's charge in our DFT code's intrinsic atomic orbitals. A distortion includes any shift of whole layers against each other, which so small a cell can exaggerate.", "band_edges_eV": {"HSE06": {"Ge": {"valence": 0.0, "conduction": 0.45}, "Si": {"valence": -0.96, "conduction": 0.16}}, "HISS": {"Ge": {"valence": 0.0, "conduction": 0.66}, "Si": {"valence": -1.03, "conduction": 0.38}}, "TASK": {"Ge": {"valence": 0.0, "conduction": 0.56}, "Si": {"valence": -0.94, "conduction": 0.07}}, "r²SCAN": {"Ge": {"valence": 0.0, "conduction": 0.18}, "Si": {"valence": -0.9, "conduction": -0.15}}, "G₀W₀ from HSE06, in the bulk crystal, on HSE06's scale, with no like correction to the defect's levels": {"known_error": "G₀W₀'s edges aren't shown to be better than the hybrids'.", "Ge": {"valence": -0.54, "conduction": 0.08}, "Si": {"valence": -1.51, "conduction": -0.11}}}, "lowest held charges as the Fermi level rises through the gap of Ge": {"HSE06": ["−1"], "HISS": ["+1", "−1"], "TASK": ["−1"], "r²SCAN": ["−1"]}, "charge_transition_levels": [{"charges": "+1/0", "eV": {"HSE06": 0.13, "HISS": 0.33, "TASK": 0.01, "r²SCAN": -0.02}, "against Ge": {"in the gap": ["HSE06", "HISS", "TASK"], "under the valence edge": ["r²SCAN"]}, "in_HSE06": {"both_charges_can_be_the_lowest": false, "mass_weighted_distortion_angstrom_root_u": 0.9, "from the edges of Ge, eV": {"over_valence": 0.13, "under_conduction": 0.31}, "from the edges of Si, eV": {"over_valence": 1.09, "under_conduction": 0.03}, "at the fixed atoms of charge +1": {"vertical_level_eV": 0.16, "relaxation_energy_eV": 0.03}, "at the fixed atoms of charge 0": {"vertical_level_eV": 0.09, "relaxation_energy_eV": 0.04}, "eV in a cell of twice the area": 0.14}}, {"charges": "+1/−1", "eV": {"HSE06": -0.1, "HISS": 0.1, "TASK": -0.19, "r²SCAN": -0.28}, "against Ge": {"under the valence edge": ["HSE06", "TASK", "r²SCAN"], "in the gap": ["HISS"]}, "in_HSE06": {"both_charges_can_be_the_lowest": true, "mass_weighted_distortion_angstrom_root_u": 6.6, "note": "The two charges differ in their bonds, so the distortion and any relaxation energy include that rebonding, which may have a barrier.", "from the edges of Ge, eV": {"over_valence": -0.1, "under_conduction": 0.55}, "from the edges of Si, eV": {"over_valence": 0.86, "under_conduction": 0.26}, "eV in a cell of twice the area": -0.1}}, {"charges": "0/−1", "eV": {"HSE06": -0.33, "HISS": -0.12, "TASK": -0.39, "r²SCAN": -0.53}, "against Ge": {"under the valence edge": ["HSE06", "HISS", "TASK", "r²SCAN"]}, "in_HSE06": {"both_charges_can_be_the_lowest": false, "mass_weighted_distortion_angstrom_root_u": 6.8, "note": "The two charges differ in their bonds, so the distortion and any relaxation energy include that rebonding, which may have a barrier.", "from the edges of Ge, eV": {"over_valence": -0.33, "under_conduction": 0.78}, "from the edges of Si, eV": {"over_valence": 0.63, "under_conduction": 0.5}, "eV in a cell of twice the area": -0.34}}], "U = E(q+1) + E(q−1) − 2E(q), in eV, by q": {"0": {"HSE06": -0.46, "HISS": -0.45, "TASK": -0.4, "r²SCAN": -0.51}}, "charge_states": [{"charge": "+1", "formation_energy_eV": {"HSE06": 1.79, "HISS": 1.67, "r²SCAN": 1.93}, "in_HSE06": {"net_spin_moment_mu_B": 0, "atoms": [{"atom": "H241", "bonds_angstrom": {"Si122": 1.553, "Ge112": 1.675}, "bond_angles_degrees": [171.2], "iao_charge": -0.12}, {"atom": "Ge112", "bonds_angstrom": {"H241": 1.675, "Si130": 2.365, "Ge110": 2.402, "Ge102": 2.402}, "bond_angles_degrees": [98.5, 98.6, 101.1, 113.6, 119.2, 119.2], "iao_charge": 0.18, "iao_charge_in_the_clean_stack": -0.04}, {"atom": "Si122", "bonds_angstrom": {"H241": 1.553, "Si137": 2.335, "Si133": 2.335, "Ge118": 2.37}, "bond_angles_degrees": [96.3, 104.5, 104.7, 115.8, 115.9, 115.9], "iao_charge": 0.22, "iao_charge_in_the_clean_stack": 0.04}], "new_bonds_angstrom": {"Ge112–H241": 1.68, "Si122–H241": 1.55}, "broken_bonds_angstrom": {"Ge112–Si122": 3.22}, "largest_move_of_a_host_atom_angstrom": {"within 5 Å": 0.49, "beyond": 0.08}, "included_correction_for_periodic_images_eV": 0.05, "near_atoms_angstrom": {"H241": [0.04, 0.01, -0.09], "Si122": [1.16, 0.39, 0.92], "Ge112": [-1.31, -0.44, -0.97], "Ge118": [2.8, 0.94, -0.71], "Si137": [1.54, -1.57, 2.13], "Si133": [0.29, 2.18, 2.13], "Si130": [-2.84, -0.94, 0.76], "Ge102": [-0.33, -2.23, -2.24], "Ge110": [-1.6, 1.59, -2.24], "Si127": [2.11, -3.36, 0.71], "Si126": [-0.31, 3.96, 0.71], "Ge117": [0.28, -3.97, -0.68], "Ge116": [-2.15, 3.35, -0.68], "Si140": [-3.37, 0.93, 2.08], "Ge107": [3.32, -0.93, -2.16], "Si150": [-1.54, 1.51, 3.45], "Si132": [-2.14, -2.76, 2.08]}}, "change of HSE06's formation energy in a cell of twice the area, eV": 0.0, "higher_forms_without_the_electronic_search": {"r²SCAN": [{"eV_higher": 0.03, "net_spin_moment_mu_B": 0, "new_bonds_angstrom": {"Ge110–H241": 1.64, "Ge112–H241": 1.63}, "broken_bonds_angstrom": {"Ge110–Ge112": 3.26}}]}}, {"charge": "0", "formation_energy_eV": {"HSE06": 1.92, "HISS": 2.0, "r²SCAN": 1.91}, "in_HSE06": {"net_spin_moment_mu_B": 1, "atoms": [{"atom": "H241", "bonds_angstrom": {"Si122": 1.594, "Ge112": 1.694}, "bond_angles_degrees": [178.4], "iao_charge": -0.1}, {"atom": "Ge112", "bonds_angstrom": {"H241": 1.694, "Si130": 2.358, "Ge110": 2.385, "Ge102": 2.386}, "bond_angles_degrees": [97.4, 101.0, 101.2, 114.2, 118.5, 118.7], "iao_charge": 0.06, "iao_charge_in_the_clean_stack": -0.04}, {"atom": "Si122", "bonds_angstrom": {"H241": 1.594, "Si137": 2.314, "Si133": 2.315, "Ge118": 2.361}, "bond_angles_degrees": [97.7, 102.2, 102.2, 116.2, 116.4, 117.2], "iao_charge": 0.1, "iao_charge_in_the_clean_stack": 0.04}], "new_bonds_angstrom": {"Ge112–H241": 1.69, "Si122–H241": 1.59}, "broken_bonds_angstrom": {"Ge112–Si122": 3.29}, "largest_move_of_a_host_atom_angstrom": {"within 5 Å": 0.49, "beyond": 0.09}, "hirshfeld_spins": {"Ge112": 0.16, "Si122": 0.15}, "hyperfine_couplings_MHz": [{"atom": "Si122", "isotope": "Si-29", "isotropic": -88.0, "principal_values": [-135.1, -64.7, -64.2]}, {"atom": "Ge112", "isotope": "Ge-73", "isotropic": -45.0, "principal_values": [-65.5, -34.8, -34.8]}, {"atom": "H241", "isotope": "H-1", "isotropic": -43.6, "principal_values": [-54.6, -54.4, -21.8]}, {"atom": "Si147", "isotope": "Si-29", "isotropic": -12.8, "principal_values": [-14.1, -12.8, -11.6]}], "localised_orbitals": [{"eV": 0.1, "spin": "up", "filling": 1.0, "share_on_the_near_atoms": 0.47, "largest_shares": {"Si122": 0.12, "Ge112": 0.12, "H241": 0.07, "Si147": 0.02}}], "included_correction_for_periodic_images_eV": 0.0, "near_atoms_angstrom": {"H241": [0.0, 0.0, 0.0], "Si122": [1.2, 0.4, 0.97], "Ge112": [-1.3, -0.43, -0.99], "Ge118": [2.79, 0.93, -0.7], "Si137": [1.56, -1.56, 2.14], "Si130": [-2.84, -0.94, 0.73], "Si133": [0.31, 2.19, 2.14], "Ge102": [-0.35, -2.23, -2.24], "Ge110": [-1.62, 1.58, -2.24], "Si127": [2.1, -3.36, 0.72], "Si126": [-0.31, 3.96, 0.72], "Ge116": [-2.14, 3.35, -0.68], "Ge117": [0.27, -3.97, -0.68], "Si140": [-3.36, 0.92, 2.07], "Si132": [-2.14, -2.75, 2.07], "Ge107": [3.31, -0.93, -2.16], "Si150": [-1.53, 1.52, 3.44]}}, "change of HSE06's formation energy in a cell of twice the area, eV": 0.0, "higher_forms_without_the_electronic_search": {"HSE06": [{"eV_higher": 0.07, "net_spin_moment_mu_B": 1, "new_bonds_angstrom": {"Ge102–Si122": 2.38, "Ge110–Si122": 2.39, "Ge112–Ge118": 2.43, "Ge112–Si133": 2.39, "Ge112–Si137": 2.38, "Si122–Si130": 2.46, "Si122–H241": 1.62}, "broken_bonds_angstrom": {"Ge102–Ge112": 4.05, "Ge110–Ge112": 4.06, "Ge112–Si130": 3.76, "Ge118–Si122": 3.76, "Si122–Si133": 3.98, "Si122–Si137": 3.98}}], "r²SCAN": [{"eV_higher": 0.22, "net_spin_moment_mu_B": 1, "new_bonds_angstrom": {"Ge112–H241": 1.74}}]}}, {"charge": "−1", "formation_energy_eV": {"HSE06": 1.59, "HISS": 1.88, "r²SCAN": 1.38}, "in_HSE06": {"net_spin_moment_mu_B": 0, "atoms": [{"atom": "H241", "bonds_angstrom": {"Si126": 1.641}, "iao_charge": -0.23}], "new_bonds_angstrom": {"Si126–H241": 1.64}, "largest_move_of_a_host_atom_angstrom": {"within 5 Å": 0.41, "beyond": 0.07}, "included_correction_for_periodic_images_eV": 0.04, "near_atoms_angstrom": {"Si122": [0.88, 0.31, 0.73], "Ge112": [-0.95, -0.29, -0.68], "H241": [0.21, 2.35, -0.46], "Ge118": [2.7, 0.92, -0.68], "Si137": [1.5, -1.54, 2.06], "Si130": [-2.76, -0.93, 0.72], "Si133": [0.3, 2.08, 2.15], "Ge102": [-0.34, -2.12, -2.14], "Ge110": [-1.57, 1.53, -2.14], "Si126": [-0.22, 3.63, 0.48], "Ge117": [0.27, -3.95, -0.67], "Si127": [2.11, -3.37, 0.72], "Ge107": [3.32, -0.91, -2.14], "Si140": [-3.37, 0.91, 2.07], "Si132": [-2.14, -2.77, 2.06], "Si150": [-1.55, 1.51, 3.46], "Ge116": [-2.24, 3.36, -0.71]}}, "change of HSE06's formation energy in a cell of twice the area, eV": 0.0, "higher_forms_without_the_electronic_search": {"HSE06": [{"eV_higher": 0.03, "net_spin_moment_mu_B": 0, "new_bonds_angstrom": {"Ge102–Si122": 2.35, "Ge110–Si122": 2.35, "Ge112–Ge118": 2.43, "Ge112–Si133": 2.38, "Ge112–Si137": 2.38, "Si122–Si130": 2.56, "Si122–H241": 1.62}, "broken_bonds_angstrom": {"Ge102–Ge112": 4.08, "Ge110–Ge112": 4.08, "Ge112–Si130": 3.66, "Ge118–Si122": 3.57, "Si122–Si133": 3.99, "Si122–Si137": 3.99}}, {"eV_higher": 0.14, "net_spin_moment_mu_B": 0, "new_bonds_angstrom": {"Ge102–H241": 1.73}}], "r²SCAN": [{"eV_higher": 0.16, "net_spin_moment_mu_B": 0, "new_bonds_angstrom": {"Ge102–H241": 1.72}}, {"eV_higher": 0.22, "net_spin_moment_mu_B": 0, "new_bonds_angstrom": {"Ge93–H241": 1.68}}, {"eV_higher": 0.4, "net_spin_moment_mu_B": 0, "new_bonds_angstrom": {"Ge112–H241": 1.77}}]}}], "agreement_of_the_functionals": {"formation_energies_of_one_sign": "3 of 3"}, "run_times": ["r²SCAN relaxation in our DFT code (240 atoms): 79 s on 16 vCPUs (AMD EPYC).", "search of the defect's forms with the learned potential PET-MAD, 2 runs (241 atoms): 272 to 357 s each on 16 vCPUs (AMD EPYC).", "r²SCAN single point with a search for lower states in our DFT code (240 atoms): 116 s on 32 vCPUs (AMD EPYC).", "r²SCAN rough single points on the proposed forms in our DFT code, 4 runs (241 atoms): 167 to 273 s each on 16 vCPUs (AMD EPYC, Intel Xeon).", "r²SCAN relaxation in our DFT code, 26 runs (241 atoms): 11 to 27 s each on one H100.", "relaxations with a learned potential, and not DFT, 6 runs (241 atoms): 3 to 10 s each on one shared H100.", "r²SCAN single point with a search for lower states in our DFT code, 3 runs (241 atoms): 14 to 19 s each on one H100.", "HSE06 relaxation in our DFT code (240 atoms): 18 s on one H200.", "HSE06 single point with a search for lower states in our DFT code (240 atoms): 51 s on one H200.", "HSE06 relaxation in our DFT code, 13 runs (241 to 481 atoms): 17 to 136 s each on one H100.", "HSE06 single point with a search for lower states in our DFT code, 5 runs (241 atoms): 52 to 68 s each on one H100.", "HISS single point with a search for lower states in our DFT code, 3 runs (241 atoms): 67 to 80 s each on one H100.", "HISS single point with a search for lower states in our DFT code (240 atoms): 83 s on one H200.", "TASK single point with a search for lower states in our DFT code, 3 runs (241 atoms): 14 to 18 s each on one H100.", "TASK single point with a search for lower states in our DFT code (240 atoms): 118 s on 32 vCPUs (AMD EPYC)."]}